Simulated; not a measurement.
{"formula": "TaFeSb", "space_group": "F-43m", "property": "relaxed structure and formation energy", "method": {"name": "r²SCAN", "program": "dft", "known_error": "On compounds other than oxides and halides in our tests, it missed measured formation enthalpies by 0.06 eV per atom and volumes by 1.6% on average. Its competing phases and elements may have used one too. Put on one zero, their energies agreed within 0.13 meV per atom in nine of ten, but about one magnetic run in fifty ended in another state."}, "notes": ["A learned potential took the relaxation's first steps, and DFT finished it. No distortion of lower symmetry was looked for, except any that an order of spins or orbitals brings, so the crystal may be unstable against one.", "The values with spin–orbit coupling rest on a further run, with no atom moved. All the others leave it out.", "The hull is built from a list of measured and predicted phases of these elements, in the same method. Most of those were relaxed by a learned potential and then loosely by DFT, which in a few left the potential's cell as it was.", "In our tests the cohesive energies of 22 transition metals missed by 0.4 eV per atom on average, and a compound carries its elements' errors in proportion.", "Our list of phases has no other structure of this formula, so none was compared.", "r²SCAN puts the magnetic metals Cr, Fe and Co too low in energy beside many of their compounds, so one that has been made can seem unstable, most of all where that element is among its competing phases. In our tests, the formation energies of CoSb, Co₂P, Zr₂Co, HfCo₂, FeGe, FeSi and Cr₃Si lay about 0.1 to 0.2 eV per atom above measured ones, but those of Pt's alloys with Cr or Fe (CrPt₃, FePt, FePt₃ and Fe₃Pt) lay about as far below."], "caution": "Some of these results are doubtful; see the notes after them.", "structure": {"cell": {"a": 5.914}, "sites": [["Ta", "4a", 0, 0, 0], ["Fe", "4c", 0.25, 0.25, 0.25], ["Sb", "4b", 0.5, 0.5, 0.5]], "relaxed_in": "r²SCAN", "before_relaxation": {"source": "a calculated one from the Alexandria database", "space_group": "F-43m", "cell": {"a": 5.955}, "sites": [["Ta", "4a", 0, 0, 0], ["Fe", "4c", 0.25, 0.25, 0.25], ["Sb", "4b", 0.5, 0.5, 0.5]]}}, "values": {"formation_energy_eV_per_atom": -0.189, "energy_above_hull_meV_per_atom": 0, "cohesive_energy_eV_per_atom": 5.24, "band_gap_eV": 1.08, "gap_is_direct": false, "least_direct_gap_eV": 1.71, "density_g_per_cm3": 11.51, "volume_Å3_per_atom": 17.24, "magnetic_order": "none", "formation_energy_with_spin_orbit_eV_per_atom": -0.183, "band_gap_with_spin_orbit_eV": 1.04, "least_direct_gap_with_spin_orbit_eV": 1.7, "dimensions_of_bonding": 3, "is_polar": false, "nearest_neighbours_Å": {"Fe–Sb": 2.56, "Ta–Fe": 2.56}, "neighbours": {"Ta": "4 Fe at 2.56 Å and 6 Sb at 2.96 Å", "Fe": "4 Sb at 2.56 Å and 4 Ta at 2.56 Å", "Sb": "4 Fe at 2.56 Å and 6 Ta at 2.96 Å"}, "lowest_mixture_of_other_formulas": [{"formula": "Ta5Sb4", "space_group": "I4/m", "share_of_atoms": 0.5, "formation_energy_eV_per_atom": -0.208, "structure_is_from": "the Materials Project"}, {"formula": "Fe", "share_of_atoms": 0.333}, {"formula": "TaSb2", "space_group": "C2/m", "share_of_atoms": 0.167, "formation_energy_eV_per_atom": -0.18, "structure_is_from": "the Materials Project"}], "energy_above_that_mixture_meV_per_atom": -55}, "measured": ["Measured: band gap 0.53 eV (room-temperature FTIR reflectance)."], "notes_on_the_results": {"notes": ["The formation energy is relative to bcc Ta, ferromagnetic bcc Fe and rhombohedral Sb.", "The relaxed crystal is itself among the listed phases, one built by analogy with a form of NbFeSb.", "No moments survive from a start with parallel spins.", "The band gap is indirect, from L to X. The least direct gap lies at X.", "Without spin–orbit coupling, a narrow gap in r²SCAN of a compound of Sb, Te, Hg or Tl can be too wide as well as too narrow."]}, "run_times": {"relaxation_and_ground_state": ["The learned potential PET-OMat, first guess at the structure, which DFT may not use (3 atoms): 10 s on 4 vCPUs (AMD EPYC).", "r²SCAN single point, 3 runs (3 atoms): from 4 s (5×5×5 k-mesh) to 8 s (6×6×6 k-mesh, spin-polarised) on 4 vCPUs (AMD EPYC), summing to 17 s.", "r²SCAN relaxation (3 atoms, 6×6×6 k-mesh, 4 steps): 8 s on 4 vCPUs (AMD EPYC).", "r²SCAN single point with band energies, 2 runs (3 atoms, 6×6×6 k-mesh): 6 s (bands at 47 k-points) and 6 s (bands at 7 k-points) on 4 vCPUs (AMD EPYC).", "r²SCAN+SOC single point with band energies (3 atoms, 5×5×5 k-mesh, bands at 9 k-points): 7 s on 4 vCPUs (AMD EPYC).", "Together these used 3.6 vCPU-minutes."]}}